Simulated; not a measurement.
{"formula": "C18H24CuN2O12", "space_group": "P-1", "property": "orbital make-up of the electronic states", "method": {"name": "r²SCAN+rVV10, with Löwdin's projections of the states", "program": "our DFT code", "known_error": "In our tests on 61 crystals, our DFT code and VASP agreed within 0.05 eV on a centre and 1 point on a share nine times in ten, but another choice of orbitals often changes a share by 10 to 60% of itself, and typically moves a centre by 0.1 eV, or by 0.3 for an early metal's d and 0.7 for a metal's p."}, "notes": ["Our DFT code projects the states on free atoms' orbitals, made orthogonal by Löwdin's method, and our own script averages over energy, so counts and shares are approximate.", "A shell's centre is the mean energy of the middle 80% of its filled states, over all its element's atoms, and its marks are the means around their 10% and 90% points. Its count includes its share of the bonds, so a formally empty shell has one too.", "Energies are from the valence-band top, and states are counted down to −12 eV. A shell may have gaps between its marks, so its centre is a mean and needn't be a level. Weight in a distant band can pull a mark far out, and the centre too.", "The shares of the highest filled and the lowest empty state are means over any states that are degenerate with them. Those within 0.3 eV can differ, since a flatter band nearby can outweigh that state.", "The rest of the states lies in shells that aren't named, such as most elements' outer s, or in no orbital, as between the atoms. Most metals' empty p shells aren't projected on, so their neighbours' counts and shares take in part of that weight.", "The remaining notes are on the crystal's structure and ground state.", "r²SCAN binds monovalent Cu in oxides too weakly against divalent Cu and the metal, by about 0.1 eV for each Cu atom in our test against measurement. So it makes Cu₂O unstable against CuO and Cu, though the real one is stable.", "Without a U, the gap in r²SCAN+rVV10 of a compound with moments on an open d shell can be several times too narrow.", "r²SCAN+rVV10 can choose the wrong magnetic order, or give one to a crystal that really has none."], "caution": "Some of these results are doubtful; see the notes after them.", "values": {"filled_shells": {"N 2p": {"electrons_per_atom": 3.1, "centre_eV": -6.62, "lower_mark_eV": -10.1, "upper_mark_eV": -2.8}, "H 1s": {"electrons_per_atom": 0.5, "centre_eV": -6.57, "lower_mark_eV": -9.4, "upper_mark_eV": -4.0}, "Cu 3d": {"electrons_per_atom": 9.2, "centre_eV": -1.76, "lower_mark_eV": -4.2, "upper_mark_eV": -0.3}, "C 2p": {"electrons_per_atom": 2.5, "centre_eV": -5.6, "lower_mark_eV": -9.0, "upper_mark_eV": -2.1}, "O 2p": {"electrons_per_atom": 4.8, "centre_eV": -3.88, "lower_mark_eV": -8.0, "upper_mark_eV": -1.3}}, "shares_within_0.3_eV_of_the_valence_band_top_percent": {"Cu 3d": 48, "O 2p": 45, "C 2p": 2, "the rest": 4}, "shares_within_0.3_eV_of_the_conduction_band_bottom_percent": {"C 2p": 79, "N 2p": 18, "the rest": 3}, "shares_of_the_highest_filled_state_percent": {"O 2p": 62, "Cu 3d": 33, "C 2p": 2, "the rest": 3}, "shares_of_the_lowest_empty_state_percent": {"C 2p": 80, "N 2p": 16, "Cu 3d": 1, "O 2p": 1, "the rest": 3}, "other_spins_edge_below_the_valence_band_top_eV": 0.06, "other_spins_edge_above_the_conduction_band_bottom_eV": 0.01, "top_and_bottom_have_opposite_spins": true}, "structure": {"cell": {"a": 4.758, "b": 9.347, "c": 11.648, "alpha": 75.83, "beta": 83.51, "gamma": 82.66}, "sites": [["N", "2i", 0.3346, 0.1599, 0.5937], ["H", "2i", 0.0549, 0.4651, 0.8541], ["H", "2i", -0.0008, 0.517, 0.6284], ["H", "2i", 0.1013, 0.2793, 0.1453], ["H", "2i", 0.1477, 0.6629, 0.108], ["H", "2i", 0.1762, 0.0846, 0.6239], ["H", "2i", 0.2849, 0.6337, 0.3012], ["H", "2i", 0.3065, 0.6836, 0.6593], ["H", "2i", 0.3328, 0.6299, 0.9104], ["H", "2i", 0.3251, 0.1373, 0.4227], ["H", "2i", 0.3487, 0.1885, 0.7634], ["H", "2i", 0.4065, 0.2004, 0.2174], ["H", "2i", 0.5372, 0.5148, 0.8554], ["Cu", "1a", 0, 0, 0], ["C", "2i", 0.0576, 0.5367, 0.5332], ["C", "2i", 0.0964, 0.0522, 0.2245], ["C", "2i", 0.2642, 0.643, 0.4868], ["C", "2i", 0.2587, 0.1813, 0.1591], ["C", "2i", 0.3644, 0.6799, 0.3663], ["C", "2i", 0.3738, 0.7105, 0.565], ["C", "2i", 0.4141, 0.1765, 0.0391], ["C", "2i", 0.4248, 0.1915, 0.4777], ["C", "2i", 0.4342, 0.2214, 0.6716], ["O", "2i", -0.0096, 0.033, 0.8302], ["O", "2i", 0.0492, 0.0352, 0.3351], ["O", "2i", 0.1153, 0.5704, 0.1658], ["O", "2i", 0.2976, 0.1314, 0.9638], ["O", "2i", 0.3378, 0.5576, 0.8617], ["O", "2i", 0.3448, 0.777, 0.9824]], "relaxed_in": "r²SCAN+rVV10", "starting_structure": "a measured one from the Crystallography Open Database"}, "ground_state": {"method": "r²SCAN+rVV10", "program": "our DFT code", "energy_above_hull_meV_per_atom": 158, "magnetic_order": "ferromagnetic", "kind_of_order_is_decided_in_this_method": false}, "notes_on_the_results": {"notes": ["What a shell has below the lowest energy that is counted, as in the 2s bands of N, O and F, is left out, so its count can be short. That limit may run through a band here, so the marks and centres of N 2p may depend on it.", "The remaining notes are on the crystal's structure and ground state.", "Its volume ends 7% smaller than in the measured structure from which it began. The calculation leaves out thermal and zero-point expansion.", "The magnetic order is undecided, since the lowest states are too close to rank with confidence."]}, "run_times": {"this_property": ["Our DFT code, r²SCAN+rVV10 single point with density of states (57 atoms, 54 k-points, 360-point k-mesh for the density of states, spin-polarised): 4.4 min on 16 vCPUs (AMD EPYC)."]}}